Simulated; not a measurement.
{"formula": "Zr3Ru2Si4", "space_group": "C2/m", "property": "Mössbauer parameters", "of": {"nucleus": "99Ru"}, "method": {"name": "r²SCAN", "program": "dft", "known_error": "In our tests its isomer shifts missed 11 measured ones by 0.06 mm/s on average, of a range of 1.9."}, "notes": ["The parameters are for atoms at rest. Velocities are for the γ ray of 89.4 keV. The coupling is eQVzz, for the excited level's tabulated quadrupole moment Q of +231 mb (Stone, IAEA, INDC(NDS)-0833, 2021).", "The isomer shift is against Ru metal, from the density at the nucleus by a straight line that is fitted to the measured shifts of 11 sites. Four of those are complex ions, which we calculated in salts of our own choice. We haven't compared this nucleus's calculated couplings with measured ones."], "values": {"sites": {"Ru": {"isomer_shift_mm_per_s": -0.23, "quadrupole_coupling_mm_per_s": 0.4, "Vzz_1e21_V_per_m2": 5.1, "asymmetry": 0.58, "Vzz_axis": "at 86° to its shortest bond (to Si)"}}}, "structure": {"cell": {"a": 10.169, "b": 4.018, "c": 7.714, "beta": 110.24}, "sites": [["Zr", "2a", 0, 0, 0], ["Zr", "4i", 0.3765, 0, 0.3033], ["Ru", "4i", 0.3155, 0, 0.6435], ["Si", "4i", 0.0862, 0, 0.4057], ["Si", "4i", 0.2814, 0, 0.9295]], "relaxed_in": "r²SCAN", "starting_structure": "a calculated one from the Alexandria database"}, "ground_state": {"method": "r²SCAN", "program": "dft", "energy_above_hull_meV_per_atom": 76, "magnetic_order": "none"}, "notes_on_the_results": {"notes": ["By Löwdin's projections, Ru's d orbitals hold 7.53 electrons, and dxy + dx²−y² − (dxz + dyz)/2 − dz² is +0.08, with z along the axis of Vzz. These counts move charge from anions to cations, so they compare only between sites with like neighbours, and to about 0.03 electron. A positive imbalance makes Vzz more positive, but uneven p orbitals, which aren't counted, often outweigh it."]}, "run_times": {"this_property": ["r²SCAN single point with electric field gradients, 2 runs (9 atoms): 9 s (1,512 k-points) and 39 s (2,800 k-points) on 16 vCPUs.", "r²SCAN single point (9 atoms, 576 k-points): 6 s on 16 vCPUs (AMD EPYC).", "Together these used 14 vCPU-minutes."]}}